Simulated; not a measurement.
{"formula": "Sr2V2O7", "space_group": "C2/m", "property": "point defect", "of": {"defect": "interstitial H"}, "method": {"name": "HSE06 supercell at one k-point, with the atoms held where r²SCAN left them after a search in PBEsol, and corrected for its size", "program": "VASP 6.6.1, with our DFT code for the band gap and the permittivities, and pydefect 0.10.1 for the correction"}, "notes": ["Charges from +1 to −1 were calculated, in a supercell of 55 atoms whose images lie 9.7 Å apart. There, at one mean-value k-point, away from Γ, VASP relaxed eleven defect structures with PBEsol, and then, with r²SCAN, the best at each charge that the defect held. A relaxation stops, often at its first step in the second functional, once it is predicted to gain under 4 meV more in the first or 8 meV in the second, and that gain is counted. One that runs out of steps may have up to 50 meV left. The size correction (after Kumagai and Oba) uses a static permittivity of 7.9 to 9.2 by axis.", "Only its likeliest places were calculated, so a lower one may have been missed. Only the nearest neighbours are listed, so longer bonds may be left out.", "In such a compound of V, HSE06's gap may be too wide as well as too narrow, and the levels' depths err with it.", "The remaining notes are on the crystal's structure and ground state.", "In our tests on thirteen oxides of pentavalent V, the gap in r²SCAN was from 13% narrower than the measured one to 30% wider, and more often wider."], "caution": "Some of these results are doubtful; see the notes after them.", "structure": {"cell": {"a": 7.604, "b": 9.711, "c": 4.994, "beta": 101.29}, "sites": [["Sr", "4g", 0, 0.3012, 0], ["V", "4i", 0.2186, 0, 0.4168], ["O", "2c", 0, 0, 0.5], ["O", "4i", 0.3717, 0, 0.7096], ["O", "8j", 0.2408, 0.143, 0.2331]], "relaxed_in": "r²SCAN", "starting_structure": "a calculated one from the Alexandria database"}, "values": {"host_band_gap_eV": 4.89, "stable_charges": [1, 0], "transition_levels": [{"charges": "+1/0", "above_valence_band_eV": 3.11, "below_conduction_band_eV": 1.78}]}, "ground_state": {"method": "r²SCAN", "program": "our DFT code", "energy_above_hull_meV_per_atom": 26, "magnetic_order": "none"}, "notes_on_the_results": {"notes": ["VASP then ran HSE06 on three of the defect's structures and on the perfect cell, with the atoms held. Those are the states that were stable in r²SCAN or might become so, and the hybrid hasn't tested any other charge. The valence-band top is the perfect cell's highest level, moved by r²SCAN's step from its k-point to the true top, and the gap of 4.9 eV is HSE06's by our DFT code.", "As the Fermi level rises through the gap, the defect's charge goes from +1 to 0. (+1/0) lies 3.11 eV above the valence-band top and 1.78 eV below the conduction-band bottom. No negative state was found to be stable in the gap (though the crossing (0/−1) lies only 0.47 eV inside the conduction band).", "Counting from the valence-band top, the study from r²SCAN's energies, in the same gap, has (+1/0) at 3.42 eV; (0/−1) at 4.69 eV.", "At a charge of +1, it has 1 O at 1.04 Å. At a charge of 0, with one unpaired electron and 87% of the atoms' spin on one V, it has 1 O at 1.01 Å.", "At a charge of 0, HSE06 leaves a force of 1.1 eV/Å, net of any in the perfect cell, on an atom, so that state might gain up to some tenths of an eV by relaxing.", "The remaining notes are on the crystal's structure and ground state.", "The crystal lies 26 meV per atom above another structure of this formula, in space group P4_1."], "on_the_method": {"known_error": "This sort of defect wasn't checked systematically, but donors' levels deeper than 0.1 eV were 0.3 eV from measured ones on average, and anion vacancies' 0.5 eV."}}, "run_times": {"this_property": ["Our DFT code, r²SCAN single point (11 atoms, 48 k-points): 9 s on 4 vCPUs (AMD EPYC).", "Our DFT code, HSE06 single point with band energies (11 atoms, 36 k-points, bands at 4 k-points): 41 s on 16 vCPUs (AMD EPYC).", "Our DFT code, r²SCAN single point with band energies (11 atoms, 135 k-points, bands at 4 k-points): 10 s on 4 vCPUs (AMD EPYC).", "Our DFT code, r²SCAN DFPT Γ-point phonons, permittivity and Born charges with their ground state (11 atoms, 48 k-points, further k-points of its own for the field's response): 23 s on 16 vCPUs (AMD EPYC).", "pydefect, finite-size charge corrections, 13 runs: 2 to 3 s each on 4 vCPUs, summing to 28 s.", "Its runs, timed or not, include those on the perfect crystal, and the semilocal search for the defect's structures."]}}